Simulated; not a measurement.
{"formula": "C8H8O5", "space_group": "P-1", "property": "relaxed structure and formation energy", "method": {"name": "r²SCAN+rVV10", "program": "dft", "known_error": "On molecular and organic crystals with hydrogen in our tests, none with a Hubbard U, it put 14 formation energies 0.1 eV per atom below their measured enthalpies, and made volumes 5% too small, on average. Its competing phases and elements may have used any of our builds. Put on one zero, their energies agreed within 0.13 meV per atom in nine of ten, but about one magnetic run in fifty ended in another state."}, "notes": ["The hull is built from a list of measured and predicted phases of these elements, in the same method. Most of those were relaxed by a learned potential and then loosely by DFT, which in a few left the potential's cell as it was.", "The formation energy leaves out zero-point energy, which matters with so much hydrogen.", "The cohesive energy is relative to free atoms, and not to free molecules.", "An organic compound can lie far above the hull and still keep, since its bonds change only over high barriers.", "The groups are judged by their atoms' distances, and leave out bonds to metals.", "A label such as C1 counts that element's sites, in the structure's order.", "The formation energy is relative to graphite, H₂ molecules and O₂ molecules.", "Our list of phases has no other structure of this formula, so none was compared.", "In a crystal of molecules, the gap in r²SCAN+rVV10 was typically 35 to 45% narrower than by G₀W₀ in our tests."], "values": {"formation_energy_eV_per_atom": -0.483, "energy_above_hull_meV_per_atom": 225, "cohesive_energy_eV_per_atom": 4.99, "band_gap_eV": 3.8, "gap_is_direct": true, "least_direct_gap_eV": 3.8, "density_g_per_cm3": 1.59, "volume_Å3_per_atom": 9.17, "magnetic_order": "none", "covalent_groups_of_non_metals_per_formula_unit": {"C8H8O5": 1}, "dimensions_of_bonding": 0, "is_polar": false, "nearest_neighbours_Å": {"H–O": 1.01, "C–H": 1.08, "C–O": 1.22, "C–C": 1.36}, "neighbours": {"C1 and C2": "1 H at 1.08 Å, 1 O at 1.35 Å and 1 C at 1.36 Å (O–C–C 110°)", "C3 and C5": "3 C at 1.36 to 1.47 Å", "C4 and C6": "2 O at 1.22 to 1.33 Å and 1 C at 1.46 to 1.47 Å", "C7": "2 H at 1.09 Å (109° apart), 1 O at 1.46 Å and 1 C at 1.50 Å (O–C–C 108°)", "C8": "3 H at 1.09 Å and 1 C at 1.50 Å", "H1, H2, H3, H5, H6, H7 and H8": "1 C at 1.08 to 1.09 Å", "H4": "1 O at 1.01 Å, facing 1 O at 1.58 Å (O–H···O 175°)", "O1 and O4": "2 C at 1.32 to 1.46 Å (108 to 117° apart)", "O2 and O5": "1 C at 1.22 to 1.23 Å", "O3": "1 H at 1.01 Å and 1 C at 1.33 Å"}, "lowest_mixture_of_other_formulas": [{"formula": "H2O", "space_group": "R-3", "share_of_atoms": 0.571, "formation_energy_eV_per_atom": -1.067, "structure_is_from": "the Materials Project"}, {"formula": "C", "share_of_atoms": 0.357}, {"formula": "CO2", "space_group": "Pa-3", "share_of_atoms": 0.071, "formation_energy_eV_per_atom": -1.384, "structure_is_from": "the Materials Project"}], "energy_above_that_mixture_meV_per_atom": 225}, "measured": ["Measured at 100 K: a = 7.042 Å, b = 7.465 Å, c = 9.072 Å, α = 111.24°, β = 93.21° and γ = 109.60° (Parkin et al., Acta Crystallographica E, 2006; COD 2208349). The relaxed volume is 6.1% smaller. In the measured cell, the relaxed fractional coordinates put every atom but H within 0.05 Å of its measured place, and every H within 0.18 Å. A measured place of H is often rough, above all where it was found with X-rays, which hardly see H and put it too near the atom that it is bonded to.", "Measured: volume 9.77 Å³/atom (100 K, diffraction)."], "structure": {"cell": {"a": 6.804, "b": 7.38, "c": 8.944, "alpha": 110.98, "beta": 92.89, "gamma": 110.36}, "sites": [["C", "2i", 0.0691, 0.384, 0.1533], ["C", "2i", 0.1413, 0.7046, 0.3306], ["C", "2i", 0.1541, 0.3933, 0.2985], ["C", "2i", 0.1751, 0.209, 0.3147], ["C", "2i", 0.2021, 0.6053, 0.4154], ["C", "2i", 0.2939, 0.7038, 0.5895], ["C", "2i", 0.4058, 0.0165, 0.8301], ["C", "2i", 0.4167, 0.2372, 0.8781], ["H", "2i", 0.0104, 0.2593, 0.0324], ["H", "2i", 0.1474, 0.8623, 0.3643], ["H", "2i", 0.2576, 0.2366, 0.8548], ["H", "2i", 0.2852, 0.3749, 0.5473], ["H", "2i", 0.3005, 0.9337, 0.8934], ["H", "2i", 0.4373, 0.9889, 0.1494], ["H", "2i", 0.4848, 0.3257, 1.0086], ["H", "2i", 0.4826, 0.6832, 0.1891], ["O", "2i", 0.0609, 0.5715, 0.1723], ["O", "2i", 0.1252, 0.0419, 0.1969], ["O", "2i", 0.2476, 0.2281, 0.4624], ["O", "2i", 0.3166, 0.9028, 0.6558], ["O", "2i", 0.343, 0.6123, 0.6671]], "relaxed_in": "r²SCAN+rVV10", "before_relaxation": {"source": "a measured one from the Crystallography Open Database", "space_group": "P-1", "cell": {"a": 7.042, "b": 7.465, "c": 9.072, "alpha": 111.24, "beta": 93.21, "gamma": 109.6}, "sites": [["C", "2i", 0.0715, 0.3836, 0.1552], ["C", "2i", 0.1426, 0.7022, 0.3324], ["C", "2i", 0.1537, 0.392, 0.2975], ["C", "2i", 0.176, 0.2073, 0.3115], ["C", "2i", 0.2008, 0.6024, 0.4148], ["C", "2i", 0.2916, 0.6998, 0.5879], ["C", "2i", 0.4021, 0.0115, 0.827], ["C", "2i", 0.4139, 0.2307, 0.8735], ["H", "2i", 0.017, 0.27, 0.049], ["H", "2i", 0.154, 0.846, 0.3662], ["H", "2i", 0.28, 0.233, 0.857], ["H", "2i", 0.281, 0.357, 0.538], ["H", "2i", 0.311, 0.942, 0.881], ["H", "2i", 0.464, 0.996, 0.156], ["H", "2i", 0.476, 0.319, 0.99], ["H", "2i", 0.49, 0.696, 0.183], ["O", "2i", 0.0631, 0.5713, 0.174], ["O", "2i", 0.1283, 0.0431, 0.1944], ["O", "2i", 0.2484, 0.2247, 0.457], ["O", "2i", 0.3125, 0.898, 0.6542], ["O", "2i", 0.3408, 0.6096, 0.6635]]}}, "notes_on_the_results": {"notes": ["DFT reaches this structure both by itself and after a learned potential has taken the relaxation's first steps. No distortion of lower symmetry was looked for, except any that an order of spins or orbitals brings, so the crystal may be unstable against one.", "Its volume ends 6% smaller than in the measured structure from which it began. The calculation leaves out thermal and zero-point expansion.", "The strongest bonds, judged by their lengths, form separate C₈H₈O₅ groups, and the shortest contact between those is H–O at 2.26 Å. Between atoms other than H it is O–O at 2.85 Å.", "No moments survive from a start with parallel spins.", "The band gap is direct, at the zone-boundary point k = (0.5, −0.5, 0.5). Here k is in the reciprocal axes of the conventional cell."]}, "run_times": {"relaxation_and_ground_state": ["The learned potential PET-MAD, first guess at the structure, which DFT may not use (42 atoms): 33 s on 4 vCPUs (AMD EPYC).", "r²SCAN+rVV10 single point, 2 runs (42 atoms, 24 k-points, spin-polarised): 8 to 10 s each on 16 vCPUs (AMD EPYC).", "r²SCAN+rVV10 relaxation, 5 runs (42 atoms): from 10 s (36 k-points, 2 steps) to 34 s (120 k-points, 2 steps) on 16 vCPUs, summing to 1.7 min.", "r²SCAN+rVV10 single point with band energies, 3 runs (42 atoms, 36 k-points): from 9 s (bands at 30 k-points) to 16 s (bands at 105 k-points) on 16 vCPUs (AMD EPYC), summing to 36 s.", "Together these used 43 vCPU-minutes."]}}